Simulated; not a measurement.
{"material": "amorphous As₂₉Se₃₈Te₃₃", "family": "selector and phase-change alloys", "design": {"base": "As", "second": "Se", "second_percent": 38, "third": "Te", "third_percent": 33, "fourth": null, "fourth_percent": 0}, "nominal_atomic_percent": {"As": 29.0, "Se": 38.0, "Te": 33.0}, "method": "A learned potential (a NEP) cooled 6 melts of about 100 atoms (starting temperature 1200 K) at 0.7 K/ps, under 0.3 GPa, and another, PET-MAD, annealed them. r²SCAN+rVV10 then relaxed each glass's atoms and volume at 0 K. The melts were cooled under a load, which was chosen to bring six trial glasses near their measured densities. So fast a quench leaves more disorder than a real glass has, and the composition may really crystallise or unmix. VASP then calculated the cells in r²SCAN+rVV10 at one k-point, without spin. A cell counts as relaxed if no force is over 0.15 eV/Å. A learned potential proposes how the ions follow a strain or a field, and directions in which it slides are pinned. That can leave one cell's modulus a fifth too high. The moduli are Voigt's averages, an upper bound. Neighbours are counted within 0.4 Å of the sum of their covalent radii but not across four-membered rings, and their means are over the atoms. The mean bond length averages each kind of bond's median. The formation energy is from the elements' crystals and molecules, whose runs had their own cutoff and k-meshes, with no correction. The electrons' responses are plain r²SCAN's. The spectrum is of independent electrons on a finer mesh, with the empty bands raised by HSE06's shift. Tauc's line is fitted where α is 100,000 to 400,000 per cm. The index is at 1550 nm, from that spectrum alone. The index leaves out the defects' absorption, below the Tauc gap or under 0.25 eV in r²SCAN. A nearly gapless cell's index can be a fifth from the others'.", "check_against_measurements": {"summary": "Against measurements on chalcogenide films and glasses, this method's mean error, and its root-mean-square error in a change, were: density 3% low and 4% (32 cases, and 1 with no value); Young's modulus 14% low and 20% (32 cases); index 7% high and 11% (18 cases); dielectric constant κ 4% high and 24% (8 cases, and 2 with no value); Tauc gap 22% low and 29% (27 cases). Over amorphous materials of all sorts, they were 1% high and 2% for 50 bond lengths, and 1% high and 13% for 53 coordination numbers. Between like materials the Tauc gap did no better than predicting no change. There were too few cases to judge dielectric constant κ. No formation energy or thermal conductivity was compared.", "properties": {"density": {"bar": "met", "least_change_taken_as_resolved": "10%"}, "Young's modulus": {"bar": "missed, with an error in a change of 20%, against a bar of 13% and 44% for predicting no change", "least_change_taken_as_resolved": "22%"}, "refractive index": {"bar": "missed, with an error in a change of 11%, against a bar of 3.5% and 22% for predicting no change", "least_change_taken_as_resolved": "13%"}, "mean bond length": {"bar": "missed, with an error in a change of 2.7% among films, against a bar of 2% and 22% for predicting no change", "least_change_taken_as_resolved": "4%"}, "mean coordination number": {"bar": "missed, with an error in a change of 13% (15% among films), against a bar of 10% and 69% for predicting no change", "least_change_taken_as_resolved": "17%"}}, "failed": {"Tauc gap, between like materials": "an error in a change of 29%, against a bar of 9% and 24% for predicting no change"}}, "remarks": ["Tauc's line is fitted to the cells' mean r²SCAN spectrum of independent electrons, raised by that much, where α is 100,000 to 400,000 cm⁻¹."], "density_g_per_cm3": {"mean": 4.945, "standard_error": 0.039, "cells": 6}, "youngs_modulus_gpa": {"mean": 15.489, "standard_error": 0.97, "cells": 6}, "refractive_index": {"mean": 3.49, "standard_error": 0.056, "cells": 4}, "tauc_gap_ev": {"mean": 1.004, "standard_error": 0.032, "cells": 4}, "mean_coordination": {"mean": 2.343, "standard_error": 0.011, "cells": 6}, "mean_bond_length_angstrom": {"mean": 2.547, "standard_error": 0.003, "cells": 6}, "formation_energy_ev_per_atom": {"mean": 0.038, "standard_error": 0.001, "cells": 6}, "reuss_lower_bound_on_youngs_modulus_gpa": 13.599, "neighbours": {"As": {"As": {"number": 0.253, "median_distance_angstrom": 2.514}, "Se": {"number": 2.086, "median_distance_angstrom": 2.428}, "Te": {"number": 0.684, "median_distance_angstrom": 2.669}}, "Se": {"As": {"number": 1.592, "median_distance_angstrom": 2.428}, "Se": {"number": 0.053, "median_distance_angstrom": 2.387}, "Te": {"number": 0.355, "median_distance_angstrom": 2.575}}, "Te": {"As": {"number": 0.601, "median_distance_angstrom": 2.669}, "Se": {"number": 0.409, "median_distance_angstrom": 2.575}, "Te": {"number": 1.131, "median_distance_angstrom": 2.797}}}, "spectrum": {"note": "Near and below the gap it includes the defect states that so fast a quench leaves.", "photon_energy_ev": [0.5, 1.0, 1.5, 2.0, 2.5, 3.0, 3.5, 4.0], "epsilon_2": [12.217, 1.431, 3.601, 8.74, 11.917, 12.329, 11.92, 10.922]}, "notes_on_the_results": {"remarks": ["Cell 1 gave no response to a field. Its gap in r²SCAN is under 0.25 eV, which is too narrow for a finite field.", "Cell 2 gave no response to a field. Its Born charges missed their sum rule by over 0.1 e an atom, as a stalled run's can, and it is left out.", "Cell 3 gave no response to a field. Its gap in r²SCAN is under 0.25 eV, which is too narrow for a finite field.", "HSE06's highest filled and lowest empty levels at Γ, which may be a defect's, lie 0.47, 0.90, 0.43, 1.37 eV apart in the cells. It puts the six levels on each side of the gap 0.40 eV further apart, on average, than r²SCAN does.", "The cells' own indices are 3.577, 3.493, 3.556, 3.327, and those cells' mean density is 4.906 g/cm³."]}, "run_times": ["melt and quench on a learned NEP in LAMMPS, and an anneal on PET-MAD-S 1.6, 6 runs (97 to 103 atoms): 1,449 to 1,577 s each on 4 vCPUs (AMD EPYC).", "r²SCAN+rVV10 relaxation in VASP, 6 runs (97 to 103 atoms): 755 to 2,921 s each on 16 vCPUs (AMD EPYC, Intel Xeon).", "r²SCAN response to a field in VASP, with no result, 2 runs: 61 to 77 s each on 16 vCPUs (AMD EPYC, Intel Xeon).", "r²SCAN+rVV10 elastic constants in VASP, 6 runs (97 to 103 atoms): 700 to 1,772 s each on 16 vCPUs (AMD EPYC, Intel Xeon).", "HSE06 levels in VASP, 4 runs (97 to 103 atoms): 189 to 343 s each on 16 vCPUs (AMD EPYC).", "r²SCAN optical spectrum in VASP, 4 runs (97 to 103 atoms): 361 to 1,058 s each on 16 vCPUs (AMD EPYC, Intel Xeon).", "r²SCAN response to a field in VASP, 2 runs (103 atoms): 3,994 to 15,721 s each on 16 vCPUs (AMD EPYC).", "r²SCAN+rVV10 force constants in VASP (103 atoms): 855 s on 16 vCPUs (AMD EPYC)."]}